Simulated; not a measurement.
{"formula": "Y2Pd3GaSi4", "space_group": "P-4m2", "property": "electric field gradients and quadrupole couplings", "method": {"name": "r²SCAN", "program": "our DFT code", "known_error": "In our tests on 74 crystals, 83 quadrupole couplings of various elements lay typically 10% from the measured ones, and within 25% four times in five, though small ones can be far off."}, "notes": ["The gradients are for atoms at rest. Vzz is the tensor's principal value of largest size. A coupling is the size of eQVzz/h, for the isotope's tabulated quadrupole moment Q (Stone, IAEA, INDC(NDS)-0833, 2021). A site's number counts its element's sites in the structure's order."], "caution": "Some of these results are doubtful; see the notes after them.", "values": {"sites": {"Y": {"Vzz_1e21_V_per_m2": 5.18, "asymmetry": 0.17}, "Pd1": {"Vzz_1e21_V_per_m2": -6.2, "asymmetry": 0.0, "isotope": "105Pd", "quadrupole_coupling_size_MHz": 99.0, "highest_NQR_line_MHz": 29.7}, "Pd2": {"Vzz_1e21_V_per_m2": -3.78, "asymmetry": 0.36, "isotope": "105Pd", "quadrupole_coupling_size_MHz": 60.4, "highest_NQR_line_MHz": 17.7}, "Ga": {"Vzz_1e21_V_per_m2": -4.11, "asymmetry": 0.0, "Vzz_axis": "along c", "isotope": "69Ga", "quadrupole_coupling_size_MHz": 17.0, "highest_NQR_line_MHz": 8.49}, "Si1": {"Vzz_1e21_V_per_m2": -3.44, "asymmetry": 0.0}, "Si2": {"Vzz_1e21_V_per_m2": -3.61, "asymmetry": 0.0}, "Si3": {"Vzz_1e21_V_per_m2": 1.46, "asymmetry": 0.06}}}, "structure": {"cell": {"a": 4.027, "c": 10.565}, "sites": [["Y", "2g", 0, 0.5, 0.2486], ["Pd", "1a", 0, 0, 0], ["Pd", "2g", 0, 0.5, 0.6309], ["Ga", "1b", 0.5, 0.5, 0], ["Si", "1c", 0.5, 0.5, 0.5], ["Si", "1d", 0, 0, 0.5], ["Si", "2g", 0, 0.5, 0.8566]], "relaxed_in": "r²SCAN", "starting_structure": "a calculated one from the Alexandria database"}, "ground_state": {"method": "r²SCAN", "program": "our DFT code", "energy_above_hull_meV_per_atom": 33, "magnetic_order": "none"}, "notes_on_the_results": {"notes": ["By Löwdin's projections, Ga's p orbital along the axis of Vzz holds 0.83 electrons, and the two across it 0.76 each on average. These counts move charge from anions to cations, so they compare only between sites with like neighbours, and to about 0.03 electron. In our tests an imbalance of under 0.2 electron followed the gradient poorly.", "The gradient at Pd1 and Pd2 is what is left of large parts that cancel. In our repeats of gradients over 0.3 × 10²¹ V/m² that passed our other checks, our DFT code's and VASP's sizes differed by over a quarter at 3 of 36 sites of Pd and 12 of 55 of Pt.", "At Y, Pd1, Pd2, Si1, Si2 and Si3, a coarser mesh of k-points may change the gradient by up to a quarter, or by 0.04 × 10²¹ V/m² where it is small."]}, "run_times": {"this_property": ["Our DFT code, r²SCAN single point with electric field gradients (10 atoms, 2,250 k-points): 24 s on 16 vCPUs (AMD EPYC).", "Our DFT code, r²SCAN single point with electric field gradients (10 atoms, 1,024 k-points): 30 s on 4 vCPUs (AMD EPYC).", "Our DFT code, r²SCAN single point (10 atoms, 486 k-points): 32 s on 4 vCPUs (AMD EPYC).", "Together these used 11 vCPU-minutes."]}}